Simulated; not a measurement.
{"formula": "Bi2O2Se", "space_group": "C2/c", "property": "point defect", "of": {"defect": "F on Se's site"}, "method": {"name": "HSE06 supercell at one k-point, with the atoms held where r²SCAN+rVV10 left them after a search in PBEsol, and corrected for its size", "program": "VASP 6.6.1, with our DFT code for the band gap and the permittivities, and pydefect 0.10.1 for the correction"}, "notes": ["Charges from +1 to −1 were calculated, in a supercell of 50 atoms whose images lie 9.7 Å apart. There, at one mean-value k-point, away from Γ, VASP relaxed ten defect structures with PBEsol, and then, with r²SCAN+rVV10, the best at each charge that the defect held. A relaxation stops, often at its first step in the second functional, once it is predicted to gain under 4 meV more in the first or 8 meV in the second, and that gain is counted. One that runs out of steps may have up to 50 meV left. The size correction (after Kumagai and Oba) uses a static permittivity of 26 to 99 by axis.", "Only the nearest neighbours are listed, so longer bonds may be left out.", "A shallow level's depth isn't the hybrid's own, since the model takes its mass and permittivity from the study in r²SCAN.", "The remaining notes are on the crystal's structure and ground state.", "Without spin–orbit coupling, the gap in r²SCAN+rVV10 of a compound of Pb, Bi or Po can be far wider than the real one, as it is in PbTe and Bi₂Te₃.", "With spin–orbit coupling a gap in r²SCAN+rVV10 is usually too narrow, so it needn't be nearer the real one than the gap without."], "caution": "Some of these results are doubtful; see the notes after them.", "structure": {"cell": {"a": 9.985, "b": 6.789, "c": 6.963, "beta": 123.51}, "sites": [["Bi", "8f", 0.1355, 0.1845, 0.1679], ["O", "8f", 0.1146, 0.0965, 0.4808], ["Se", "4e", 0, 0.576, 0.25]], "relaxed_in": "r²SCAN+rVV10", "starting_structure": "a calculated one from the Alexandria database"}, "values": {"host_band_gap_eV": 1.61, "stable_charges": [1, 0], "transition_levels": [{"charges": "+1/0", "above_valence_band_eV": 1.61, "below_conduction_band_eV": 0.0, "kind": "shallow donor"}]}, "ground_state": {"method": "r²SCAN+rVV10", "program": "our DFT code", "energy_above_hull_meV_per_atom": 127, "magnetic_order": "none"}, "repeats": [{"of": "the study of a defect in HSE06", "report": ["Our DFT code repeated one HSE06 run for each charge that counts, on the structure that was picked from VASP's runs, with its own PAW files. Counting from the valence-band top, it has (+1/0) shallow, under 0.01 eV from the conduction-band bottom by a hydrogen-like model (shallow, under 0.01 eV from the conduction-band bottom by a hydrogen-like model). VASP's values are in brackets. Any hydrogen-like estimate comes from our DFT code's own mass. The gap, the step from the supercell's k-point to the true valence-band top and the permittivity weren't repeated. Our DFT code's orbitals weren't examined, so VASP's runs decide which states count. A shallow level is a hydrogen-like estimate, and the search for a deeper state wasn't repeated.", "VASP finds no acceptor level, and the states that our DFT code repeated give none.", "The repeat doesn't remove any doubt that the notes give."], "run_times": {"this_calculation": ["Our DFT code, HSE06 single point, 2 runs (50 atoms, 1 k-point): 82 s and 96 s (charged cell) on 16 vCPUs (Intel Xeon).", "pydefect, finite-size charge corrections: 2 s on 4 vCPUs (AMD EPYC).", "Our DFT code, r²SCAN+rVV10 single point with band energies (10 atoms, 100 k-points, bands at 26 k-points): 17 s on 4 vCPUs (Intel Xeon).", "Together these used 49 vCPU-minutes."]}}], "notes_on_the_results": {"notes": ["VASP then ran HSE06 on two of the defect's structures and on the perfect cell, with the atoms held. Those are the states that were stable in r²SCAN or might become so, and the hybrid hasn't tested any other charge. The valence-band top is the perfect cell's highest level, moved by r²SCAN's step from its k-point to the true top, and the gap of 1.6 eV is HSE06's by our DFT code. These values leave out spin–orbit coupling, which narrows the ground state's gap by 0.18 eV.", "As the Fermi level rises through the gap, the defect's charge goes from +1 to 0. (+1/0) is shallow: no deeper state of its electron was found, and a hydrogen-like model with a calculated band mass of 0.31 free-electron masses binds it by under 0.01 eV. No negative state was found to be stable in the gap.", "Counting from the valence-band top, the study from r²SCAN+rVV10's energies, in the same gap, has (+1/0) shallow, under 0.01 eV from the conduction-band bottom by a hydrogen-like model.", "At a charge of +1, it has 3 Bi at 2.33 to 2.91 Å and 3 O at 2.86 to 3.38 Å, where Se had 6 Bi at 2.93 to 3.44 Å and 6 O at 3.43 to 3.53 Å (of which 3 Bi are now 3.75 to 4.30 Å away and 3 O are now 3.98 to 4.42 Å away), and lies 0.9 Å off the site.", "In HSE06 some of the charge is in a band at a charge of 0, so that state is left out.", "At a charge of −1 the extra electrons spread widely from each of the search's usual starting structures that settled in PBEsol, whose conduction band lies too low. So four distorted starting structures were relaxed again at a k-point where that band lies 0.50 eV higher. The lowest structure that kept those electrons localised gave no such state back at the usual k-point, with its atoms held. A DX centre isn't ruled out.", "These further numbers aren't settled. A state at a charge of 0 isn't counted, since some of the charge is in a band. If it is counted, then by HSE06's own states, at +1 and 0, (+1/0) lies 0.20 eV inside the conduction band. The energy of so spread an electron depends on the cell. At its one k-point, the perfect crystal's lowest empty level lies 0.30 eV above the conduction-band bottom, and the electron gains up to 0.13 eV by exchange with itself.", "The remaining notes are on the crystal's structure and ground state.", "The crystal lies 127 meV per atom above another structure of this formula, one from the Materials Project in space group I4/mmm."], "on_the_method": {"known_error": "Twenty donors' levels were 0.13 eV from measured ones on average, but the eight deeper than 0.1 eV were 0.3 off and the worst 1.2."}}, "run_times": {"this_property": ["Our DFT code, r²SCAN single point, 2 runs (10 atoms): 6 s (48 k-points) and 16 s (6×6×6 k-mesh) on 4 vCPUs (AMD EPYC).", "Our DFT code, r²SCAN single point with band energies, 3 runs (10 atoms, 48 k-points): from 7 s (bands at 48 k-points) to 12 s (bands at 98 k-points) on 4 vCPUs (AMD EPYC), summing to 26 s.", "Our DFT code, HSE06 single point with band energies (10 atoms, 80 k-points, bands at 8 k-points): 2.4 min on 16 vCPUs (AMD EPYC).", "Our DFT code, r²SCAN single point with band energies (10 atoms, 100 k-points, bands at 4 k-points): 19 s on 4 vCPUs (AMD EPYC).", "Our DFT code, r²SCAN DFPT Γ-point phonons, permittivity and Born charges with their ground state (10 atoms, 80 k-points, further k-points of its own for the field's response): 72 s on 16 vCPUs (AMD EPYC).", "pydefect, finite-size charge corrections, 11 runs: 2 to 3 s each on 4 vCPUs (AMD EPYC), summing to 23 s.", "Its runs, timed or not, include those on the perfect crystal, and the semilocal search for the defect's structures."]}}